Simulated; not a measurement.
{"formula": "K2Zn2AsP", "space_group": "P-6m2", "property": "spin–orbit splittings at the band edges", "method": {"name": "r²SCAN with spin–orbit coupling", "program": "dft", "known_error": "In our tests on 11 semiconductors with no atom heavier than tellurium, r²SCAN's split-off energies were typically 5% under the measured ones (in Carrier and Wei, arXiv:cond-mat/0403409), while its gaps are usually too narrow, and its spin splittings have had only one test against measurement (Sakano et al., arXiv:1205.3005)."}, "notes": ["The bands, and so the gap, were made self-consistent with spin–orbit coupling, with no atom moved."], "caution": "The crystal's structure or ground state is in some doubt; see the notes after the results.", "values": {"r²SCAN_gap_without_the_coupling_eV": 1.07, "r²SCAN_gap_with_the_coupling_eV": 0.98, "valence_top_at": "Γ", "conduction_bottom_at": "Γ", "valence_spin_splitting_meV": 0, "valence_spin_splitting_coefficient_α_eV_Å": "under 0.05", "conduction_spin_splitting_meV": 0, "conduction_spin_splitting_coefficient_α_eV_Å": "under 0.05"}, "structure": {"cell": {"a": 4.126, "c": 10.062}, "sites": [["K", "2g", 0, 0, 0.247], ["Zn", "1c", "1/3", "2/3", 0], ["Zn", "1f", "2/3", "1/3", 0.5], ["As", "1d", "1/3", "2/3", 0.5], ["P", "1e", "2/3", "1/3", 0]], "relaxed_in": "r²SCAN+rVV10", "starting_structure": "a calculated one from the Open Quantum Materials Database"}, "ground_state": {"method": "r²SCAN+rVV10", "program": "dft", "energy_above_hull_meV_per_atom": 7, "magnetic_order": "none"}, "notes_on_the_results": {"notes": ["Without the coupling, neither edge is a threefold level that lies clear of the other bands, so no split-off energy is given.", "Spins at the valence edge: the band's two branches lie within 1 meV of each other. Near Γ they have no splitting that is linear in k, or one with a coefficient under 0.05 eV Å.", "Spins at the conduction edge: the band's two branches lie within 1 meV of each other. Near Γ they have no splitting that is linear in k, or one with a coefficient under 0.05 eV Å.", "The remaining notes are on the crystal's structure and ground state.", "At its size, the gap in r²SCAN+rVV10 is typically 20 to 40% too narrow, by our tests, and can be under half the real one."]}, "run_times": {"this_property": ["r²SCAN single point, 2 runs (6 atoms): 7 s (108 k-points) and 12 s (324 k-points) on 4 vCPUs (Intel Xeon).", "r²SCAN single point with band energies, 2 runs (6 atoms, 108 k-points): 7 s (bands at 3 k-points) and 12 s (bands at 48 k-points) on 4 vCPUs (Intel Xeon).", "r²SCAN+SOC single point with band energies (6 atoms, 108 k-points, with a search for the band edges over many further k-points): 16 s on 16 vCPUs (Intel Xeon).", "Together these used 6.8 vCPU-minutes."]}}